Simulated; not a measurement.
{"formula": "Li2AgPaS4", "space_group": "P2/m", "property": "Bader charges", "method": {"name": "r²SCAN, with Bader's analysis of the density", "program": "our DFT code", "known_error": "In our tests on over 100 crystals, our DFT code's and VASP's mean charges of an element differed by 0.01 e in the median, and by about 0.3 e at most, in perchlorates, where our DFT code's match a calculation with all the electrons."}, "notes": ["Sites are numbered by element in the order of the structure's list, and are given only where an element's atoms differ by 0.05 e or more.", "A Bader charge is not an oxidation state: in a salt it's usually smaller, and in an alloy it also counts how the atoms share the space.", "Our own script averages the atoms' charges, and gives any maximum of the density on a bond between two like atoms of a non-metal or metalloid to those atoms.", "The values leave out spin–orbit coupling.", "The remaining notes are on the crystal's structure and ground state.", "Few compounds of Pa have been made, so a missing competing phase is likelier than usual.", "r²SCAN puts Cu's and Ag's filled d levels too high, so such a compound's gap is typically 0.6 to 1.1 eV too narrow, and can close.", "With spin–orbit coupling a gap in r²SCAN is usually too narrow, so it needn't be nearer the real one than the gap without."], "values": {"mean_charges_e": {"Li": 0.91, "Ag": 0.49, "Pa": 2.33, "S": -1.16}, "charges_of_unlike_sites_e": {"S1": -1.13, "S2": -1.19}, "mean_basin_volumes_Å3": {"Li": 3.9, "Ag": 18.1, "Pa": 18.5, "S": 28.3}}, "structure": {"cell": {"a": 6.35, "b": 3.998, "c": 6.508, "beta": 107.31}, "sites": [["Li", "1a", 0, 0, 0], ["Li", "1e", 0.5, 0.5, 0], ["Ag", "1f", 0, 0.5, 0.5], ["Pa", "1g", 0.5, 0, 0.5], ["S", "2m", 0.2613, 0, 0.7556], ["S", "2n", 0.265, 0.5, 0.2529]], "relaxed_in": "r²SCAN", "starting_structure": "a calculated one from the Alexandria database"}, "ground_state": {"method": "r²SCAN", "program": "our DFT code", "energy_above_hull_meV_per_atom": 30, "magnetic_order": "none"}, "run_times": {"this_property": ["Our DFT code, r²SCAN single point with Bader charges (8 atoms, 240 k-points): 49 s on 4 vCPUs (Intel Xeon)."]}}